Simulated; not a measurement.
{"formula": "K2LiIrH6", "space_group": "P-3m1", "property": "relaxed structure and formation energy", "method": {"name": "r²SCAN", "program": "dft", "known_error": "On compounds other than oxides and halides in our tests, it missed measured formation enthalpies by 0.06 eV per atom and volumes by 1.6% on average. Its competing phases and elements may have used any of our builds. Put on one zero, their energies agreed within 0.13 meV per atom in nine of ten, but about one magnetic run in fifty ended in another state."}, "notes": ["A learned potential took the relaxation's first steps, and DFT finished it. No distortion of lower symmetry was looked for, except any that an order of spins or orbitals brings, so the crystal may be unstable against one.", "The values with spin–orbit coupling rest on a further run, with no atom moved. All the others leave it out.", "The hull is built from a list of measured and predicted phases of these elements, in the same method. Most of those were relaxed by a learned potential and then loosely by DFT, which in a few left the potential's cell as it was.", "In our tests the cohesive energies of 22 transition metals missed by 0.4 eV per atom on average, and a compound carries its elements' errors in proportion.", "The formation energy leaves out zero-point energy, which matters with so much hydrogen.", "The formation energy is relative to bcc K, bcc Li, fcc Ir and H₂ molecules.", "Our list of phases has no other structure of this formula, so none was compared.", "The gap in r²SCAN is typically 20 to 30% too narrow, by our tests.", "With spin–orbit coupling a gap in r²SCAN is usually too narrow, so it needn't be nearer the real one than the gap without."], "values": {"formation_energy_eV_per_atom": -0.532, "energy_above_hull_meV_per_atom": 0, "cohesive_energy_eV_per_atom": 2.97, "band_gap_eV": 3.66, "gap_is_direct": false, "least_direct_gap_eV": 3.72, "density_g_per_cm3": 3.37, "volume_Å3_per_atom": 13.96, "magnetic_order": "none", "formation_energy_with_spin_orbit_eV_per_atom": -0.53, "band_gap_with_spin_orbit_eV": 3.37, "least_direct_gap_with_spin_orbit_eV": 3.46, "dimensions_of_bonding": 3, "is_polar": false, "nearest_neighbours_Å": {"Ir–H": 1.68, "Li–H": 2.02, "K–H": 2.81}, "neighbours": {"K": "9 H (3 at 2.81 and 6 at 2.88 Å)", "Li": "6 H at 2.02 Å", "Ir": "6 H at 1.68 Å [IrH₆ octahedron]", "H": "1 Ir at 1.68 Å, 1 Li at 2.02 Å and 3 K (1 at 2.81 and 2 at 2.88 Å)"}, "shortest_distances_of_other_pairs_Å": {"Li–Ir": 2.46, "K–Ir": 3.47, "K–Li": 3.59, "K–K": 3.92}, "lowest_mixture_of_other_formulas": [{"formula": "K3IrH6", "space_group": "Fm-3m", "share_of_atoms": 0.667, "formation_energy_eV_per_atom": -0.468, "structure_is_from": "OQMD"}, {"formula": "Li3IrH6", "space_group": "Pnma", "share_of_atoms": 0.333, "formation_energy_eV_per_atom": -0.531, "structure_is_from": "the Materials Project"}], "energy_above_that_mixture_meV_per_atom": -43}, "structure": {"cell": {"a": 5.724, "c": 4.919}, "sites": [["K", "2d", "1/3", "2/3", 0.2854], ["Li", "1a", 0, 0, 0], ["Ir", "1b", 0, 0, 0.5], ["H", "6i", 0.1381, 0.8619, 0.6984]], "relaxed_in": "r²SCAN", "before_relaxation": {"source": "a calculated one from the Alexandria database", "space_group": "P-3m1", "cell": {"a": 5.717, "c": 4.929}, "sites": [["K", "2d", "1/3", "2/3", 0.2813], ["Li", "1a", 0, 0, 0], ["Ir", "1b", 0, 0, 0.5], ["H", "6i", 0.1394, 0.8606, 0.6997]]}}, "notes_on_the_results": {"notes": ["Through its 6 H, Li shares faces with 2 Ir. Through its 6 H, Ir shares faces with 2 Li. That count leaves out K.", "The relaxed crystal is itself among the listed phases, one from Alexandria.", "No moments survive from a start with parallel spins.", "The band gap is indirect, from M to L. The least direct gap lies at L."]}, "run_times": {"relaxation_and_ground_state": ["The learned potential PET-MAD, first guess at the structure, which DFT may not use (10 atoms): 15 s on 4 vCPUs (AMD EPYC).", "r²SCAN single point, 3 runs (10 atoms): from 5 s (48 k-points) to 10 s (384 k-points) on 4 vCPUs (Intel Xeon), summing to 24 s.", "r²SCAN relaxation (10 atoms, 80 k-points, 4 steps): 11 s on 4 vCPUs (Intel Xeon).", "r²SCAN single point with band energies, 3 runs (10 atoms, 80 k-points): from 6 s (bands at 30 k-points) to 12 s (bands at 87 k-points) on 4 vCPUs (Intel Xeon), summing to 27 s.", "r²SCAN+SOC single point with band energies (10 atoms, 48 k-points, bands at 9 k-points): 10 s on 4 vCPUs (Intel Xeon).", "r²SCAN+SOC single point with band energies (10 atoms, 48 k-points, with a search for the band edges over many further k-points): 6 s on 16 vCPUs (Intel Xeon).", "Together these used 7.4 vCPU-minutes."]}}